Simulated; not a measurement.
{"formula": "Y2SnSe4", "space_group": "Cmcm", "property": "orbital make-up of the electronic states", "method": {"name": "r²SCAN+rVV10, with Löwdin's projections of the states", "program": "our DFT code", "known_error": "In our tests on 61 crystals, our DFT code and VASP agreed within 0.05 eV on a centre and 1 point on a share nine times in ten, but another choice of orbitals often changes a share by 10 to 60% of itself, and typically moves a centre by 0.1 eV, or by 0.3 for an early metal's d and 0.7 for a metal's p."}, "notes": ["Our DFT code projects the states on free atoms' orbitals, made orthogonal by Löwdin's method, and our own script averages over energy, so counts and shares are approximate.", "A shell's centre is the mean energy of the middle 80% of its filled states, over all its element's atoms, and its marks are the means around their 10% and 90% points. Its count includes its share of the bonds, so a formally empty shell has one too.", "Energies are from the valence-band top, and states are counted down to −17 eV. A shell may have gaps between its marks, so its centre is a mean and needn't be a level. Weight in a distant band can pull a mark far out, and the centre too.", "The shares of the highest filled and the lowest empty state are means over any states that are degenerate with them. Those within 0.3 eV can differ, since a flatter band nearby can outweigh that state.", "The rest of the states lies in shells that aren't named, such as most elements' outer s, or in no orbital, as between the atoms. Most metals' empty p shells aren't projected on, so their neighbours' counts and shares take in part of that weight.", "The d shell of Y is wide enough to take in part of the neighbours' states, so its weight in the filled states can be too high.", "These states are calculated without spin–orbit coupling, which would split Se 4p and Sn 5p.", "The remaining notes are on the crystal's structure and ground state.", "The gap in r²SCAN+rVV10 is typically 20 to 30% too narrow, by our tests."], "values": {"filled_shells": {"Y 4d": {"electrons_per_atom": 1.8, "centre_eV": null, "lower_mark_eV": null, "upper_mark_eV": -1.3}, "Sn 5s": {"electrons_per_atom": 1.9, "centre_eV": -5.49, "lower_mark_eV": -7.8, "upper_mark_eV": -0.6}, "Sn 5p": {"electrons_per_atom": 1.5, "centre_eV": null, "lower_mark_eV": null, "upper_mark_eV": -1.5}, "Se 4p": {"electrons_per_atom": 4.7, "centre_eV": -2.38, "lower_mark_eV": -4.0, "upper_mark_eV": -1.0}}, "shares_within_0.3_eV_of_the_valence_band_top_percent": {"Se 4p": 69, "Sn 5s": 19, "Y 4d": 7, "Sn 5p": 2, "the rest": 3}, "shares_within_0.3_eV_of_the_conduction_band_bottom_percent": {"Y 4d": 78, "Se 4p": 8, "Sn 5p": 7, "the rest": 6}, "shares_of_the_highest_filled_state_percent": {"Se 4p": 72, "Sn 5s": 22, "Y 4d": 3, "the rest": 3}, "shares_of_the_lowest_empty_state_percent": {"Y 4d": 79, "Sn 5p": 11, "Se 4p": 5, "the rest": 5}}, "structure": {"cell": {"a": 4.073, "b": 13.429, "c": 13.965}, "sites": [["Y", "8f", 0, 0.3629, 0.066], ["Sn", "4c", 0, 0.1016, 0.25], ["Se", "4a", 0, 0, 0], ["Se", "4c", 0, 0.455, 0.25], ["Se", "8f", 0, 0.2711, 0.6174]], "relaxed_in": "r²SCAN+rVV10", "starting_structure": "a calculated one from the Alexandria database"}, "ground_state": {"method": "r²SCAN+rVV10", "program": "our DFT code", "energy_above_hull_meV_per_atom": 38, "magnetic_order": "none"}, "notes_on_the_results": {"notes": ["Part of Y 4d lies far down, among the s bands, which pull its lower mark down to −11.5 eV, and can pull its centre too, which comes out at −3.43 eV, so neither is given as a value.", "Part of Sn 5p lies far down, among the s bands, which pull its lower mark down to −11.7 eV, and can pull its centre too, which comes out at −3.92 eV, so neither is given as a value."]}, "run_times": {"this_property": ["Our DFT code, r²SCAN+rVV10 single point with density of states (14 atoms, 147 k-points, 784-point k-mesh for the density of states): 55 s on 16 vCPUs (AMD EPYC)."]}}